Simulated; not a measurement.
{"title": "Dissociative adsorption, on bare Nb(110): W(CO)₆ dissociates at its bond to CO", "sort": "dissociative adsorption", "process": "Steps of this sort occur in chemical vapour and atomic layer deposition. These molecules and this surface are one of many combinations that were calculated for comparison, and need not be a working process.", "equation": "W(CO)₆ → W(CO)₅* + CO*", "notation": "A star marks what is bound to the surface. CO is carbonyl.", "surface": "bare Nb(110)", "molecules": ["W(CO)₆, hexacarbonyltungsten"], "series": [{"series": "on several surfaces: W(CO)₆ dissociates at its bond to CO", "what_changes": "the surface", "here": "bare Nb(110)"}, {"series": "on bare Nb(110): WL₆ dissociates at its bond to L", "what_changes": "the ligand L", "here": "CO"}], "method": {"slab": "The slab was cut from the bulk crystal, with 4 atomic layers. The lowest 2 are held at the bulk's places. The cell has r²SCAN+rVV10's own lattice constants. For this record DFT relaxed all but the 32 held atoms of the slab's 64 (Nb₆₄), in a periodic cell of 11.41 by 11.41 Å at 109° (1.23 nm²) that is 27.5 Å high.", "dft": "Plane-wave PAW DFT in our DFT code, with a cutoff of 540 eV (around which the plane waves fade out), a 3×3 mesh of k-points centred on Γ, Gaussian smearing of 0.2 eV and a dipole correction. Each gas is one molecule in a box, at the same cutoff. Structures were converged on r²SCAN+rVV10's own forces, to 0.03 eV/Å unless a doubt says otherwise, by our optimiser, in which a learned potential only chooses the next point. Each energy is then a single point with a search for lower electronic states, magnetic ones included. The values in rev-vdW-DF2 and RPBE are such single points on r²SCAN+rVV10's structures, and not those methods' own minima or saddles. RPBE has no dispersion term, so can put a state that dispersion binds, as it does a large adsorbed molecule, far too high.", "search": "Paths were searched with the potential PET-MAD (PET-MAD-S 1.6, learned from r²SCAN without spin), with D3(BJ) added. From 8 choices of reacting atoms it relaxed 224 poses with the bonds half made, tried to climb from 32 of them to saddles, and drove the bonds from 20 other starts, and found 17 paths, repeats included. The choices were of these sorts: over one Nb atom; with the molecule's W brought to a Nb atom bonded to ten Nb, and its C to a Nb atom bonded to ten Nb; with only the ligand brought to a Nb atom bonded to ten Nb. A second learned potential made 189 further searches for saddles and relaxed 200 poses of the adsorbed gas. The path that is given began as the second potential's proposal. 4 of the lowest paths were then tried in DFT. The record gives one that runs downhill from the gas if there is one, and otherwise the lowest, preferring those without side reactions. Each saddle has a negative curvature in DFT, and was followed down on both sides. A lower path, or another reaction altogether, may exist. Any barrier between the gas and the path's start wasn't searched for in DFT.", "zero_point_terms": "They are harmonic, from the vibrations of 14 atoms at and around the reacting bonds, with all the others held. Each is for r²SCAN+rVV10's own states, and needn't suit a method whose value is between others.", "warnings": "The optimiser's points go through the program's interface for dynamics, which can warn of a trajectory's energy whenever the search jumps to an unrelated structure. A real change of electronic state at a given structure shows against its single point, and is then listed as a doubt."}, "known_errors": ["This sort of step missed our check against measurements. Against 10 barriers from the gas to the dissociation of H₂, CH₄ and NH₃ on elemental metals, derived from experiments, r²SCAN+rVV10 was off by 0.34 eV on average (55% of their mean size), and too low in 9. Of 24 differences over 0.3 eV between those cases, r²SCAN+rVV10 had the right sign in 24, and was off by 0.26 eV (35%) on average. Most of the references are for a rigid face, where ours relaxes. That of H₂ on Ru is on the way in from the gas, where ours is a later saddle. No precursor was checked.", "In 97 random steps of this kind, searched with one potential, a second search with twice the tries found a path more than 0.1 eV lower, or one with no barrier, in 16, where barriers averaged 0.9 eV. Three slower ones hadn't ended, and neither search can find a mechanism that wasn't among its routes.", "On our structures, mostly of non-metals, VASP's single points repeated 133 of r²SCAN+rVV10's barriers to 0.008 eV on average (1% of their mean size), and 159 reaction energies to 0.012 eV (1%). A finer k-mesh moved such values by under 0.01 eV on average (under 1%), and by 0.17 eV at most.", "Energies are electronic ones, extrapolated to no smearing, with no zero-point, thermal or entropy terms and no spin–orbit coupling. They hold for this slab and coverage, and the slab's size wasn't varied for this case."], "doubts": ["Some of these results are doubtful; see the notes after them."], "reacting_bonds": {"site_and_mechanism": "with only the ligand brought to a Nb atom bonded to ten Nb", "bonds_to_break": ["W65–C68"], "pairs_that_the_search_drew_together": ["C68–Nb52"]}, "outcome": "One saddle was found on the path.", "values": [{"quantity": "barrier, for a later part of the step"}, {"quantity": "saddle's energy from the gas, for a later part of the step"}, {"quantity": "reverse barrier, for a part of the step"}, {"quantity": "adsorption energy", "definition": "The energy of the adsorbed complex less that of the reactants apart. It's negative where the gas binds, before it reacts. Only places near the reacting sites were searched.", "eV": {"r²SCAN+rVV10": -7.71, "rev-vdW-DF2": -6.68, "RPBE": -3.95}, "agreement": "The slab's 2 methods with dispersion agree on the sign, and span 1.03 eV, or 13% of r²SCAN+rVV10's value. RPBE, without dispersion, has the same sign as r²SCAN+rVV10.", "zero_point_term_to_add_eV": {"r²SCAN+rVV10": -0.09}}, {"quantity": "reaction energy", "definition": "The energy of the path's end less that of the reactants apart. It's negative where the step releases energy. The product is the minimum in which this path ends, and may not be the lowest.", "eV": {"r²SCAN+rVV10": -6.99, "rev-vdW-DF2": -5.88, "RPBE": -2.82}, "agreement": "The slab's 2 methods with dispersion agree on the sign, and span 1.11 eV, or 16% of r²SCAN+rVV10's value. RPBE, without dispersion, has the same sign as r²SCAN+rVV10.", "zero_point_term_to_add_eV": {"r²SCAN+rVV10": -0.16}}, {"quantity": "reaction energy to the lowest product found", "definition": "The same equation's energy, to the lowest product of a separate search over sites and conformers, which a learned potential proposed and DFT relaxed. No path to that product was calculated. This case's series take this value. Its route or site, before it relaxed: with only the ligand brought to a Nb atom bonded to ten Nb. In it C66 is bonded to O67, Nb53, Nb49 and Nb52.", "eV": {"r²SCAN+rVV10": -8.49, "rev-vdW-DF2": -7.24, "RPBE": -4.29}, "agreement": "The slab's 2 methods with dispersion agree on the sign, and span 1.25 eV, or 15% of r²SCAN+rVV10's value. RPBE, without dispersion, has the same sign as r²SCAN+rVV10."}], "notes": ["The first search's path had its top at -6.84 eV from the reactants apart in r²SCAN+rVV10, and a saddle at which none of the step's bonds was clearly changing. So the search was repeated from another seed. That gave a path whose saddles and end reach -7.61 eV, and whose last energy, with any further reactions, is -8.12 eV. It was less sound or not clearly better, so this record gives the first. The first's last energy is -6.99 eV.", "No rate is given, since the barrier or the vibrations that were calculated don't support one."], "states": {"about": "All of these are r²SCAN+rVV10's, unless a key names another method. An atom's number is its place in the cell, and a bonded neighbour is any atom within about 1.3 times the sum of the covalent radii, which at a saddle can be a mere contact. Energies count from the surface before the step, with any arriving gas far away. An imaginary wavenumber is from DFT's curvature along a direction that the optimiser's model gave, so its size is a lower limit. Stiff vibrations are the harmonic ones above 1300 cm⁻¹, of the atoms around the reacting bonds alone. Where a molecule has no bound empty level, its LUMO is a state of its box. A d band's centre is taken from 10 eV below the Fermi level to 5 eV above. The dipole is the whole cell's, and is positive where its positive end is on top.", "in_order": [{"state": "the surface before the step", "is": "a minimum", "bonded_neighbours_Å": {"Nb52": "10 Nb at 2.78 to 3.29"}, "bader_charges_e": {"Nb52": -0.11}, "work_function_eV": 4.67, "d_band_centres_from_the_fermi_level_eV": {"Nb52": 0.74}, "dipole_e_Å": 0.04}, {"state": "the arriving gas", "is": "a molecule of WC₆O₆", "lengths_Å": {"W65–C68": 2.05}, "stiff_vibrations_per_cm": [2039, 2039, 2040, 2065, 2066, 2168], "bonded_neighbours_Å": {"W65": "C76 2.05, C68 2.05, C72 2.05, C70 2.05, C74 2.05, C66 2.05", "C68": "O69 1.14, W65 2.05"}, "bader_charges_e": {"W65": 1.63, "C68": 0.9}, "homo_lumo_gap_eV": {"r²SCAN+rVV10": 3.86}}, {"state": "the adsorbed complex", "is": "a minimum off the path, the lowest that was found with the gas whole, which may lie at another site", "energy_eV": -7.71, "lengths_Å": {"W65–C68": 2.36, "C72–Nb52": 2.09, "C68–Nb63": 2.14}, "stiff_vibrations_per_cm": [1915, 2028, 2070], "bonded_neighbours_Å": {"Nb52": "C72 2.09, C66 2.16, 10 Nb at 2.77 to 3.51, W65 2.79", "Nb63": "C68 2.14, 10 Nb at 2.77 to 3.51, W65 2.96", "W65": "C70 2.01, C76 2.01, C74 2.02, C66 2.27, C72 2.35, C68 2.36, Nb52 2.79, Nb63 2.96, Nb64 3.16, Nb51 3.37", "C68": "O69 1.38, Nb63 2.14, Nb64 2.20, Nb59 2.29, W65 2.36", "C72": "O73 1.36, Nb52 2.09, Nb51 2.21, Nb56 2.32, W65 2.35"}, "bader_charges_e": {"Nb52": 0.76, "Nb63": 0.44, "W65": 1.39, "C68": -0.43, "C72": -0.41, "sum over the atoms from the gas": -4.52}, "work_function_eV": 4.92, "dipole_e_Å": -0.14, "other_bonds_since_the_reactants": "Nb49–C66, Nb49–O67, Nb51–W65, Nb51–C72, Nb51–O73, Nb52–W65, Nb52–C66, Nb52–C72 and 14 more formed"}, {"state": "the path's start", "is": "a minimum", "energy_eV": -7.32, "lengths_Å": {"W65–C68": 2.78, "C68–Nb52": 2.21}, "other_bonds_since_the_reactants": "Nb49–W65, Nb49–C66, Nb49–C68, Nb51–C70, Nb51–O71, Nb52–W65, Nb52–O69, Nb52–C70 and 18 more formed"}, {"state": "the saddle", "is": "a saddle", "energy_eV": -6.84, "lengths_Å": {"W65–C68": 3.35, "C68–Nb52": 2.2}, "imaginary_wavenumber_per_cm": 204, "stiff_vibrations_per_cm": [2006, 2052], "bonded_neighbours_Å": {"Nb52": "C70 2.19, C68 2.20, 9 Nb at 2.71 to 3.40, W65 2.88", "W65": "C76 2.00, C72 2.04, C74 2.06, C70 2.09, C66 2.27, Nb64 2.79, Nb52 2.88, Nb63 3.04, Nb49 3.55", "C68": "O69 1.33, Nb49 2.15, Nb52 2.20, Nb53 2.23, Nb56 2.73"}, "bader_charges_e": {"Nb52": 0.65, "W65": 1.44, "C68": -0.36, "sum over the atoms from the gas": -5.66}, "work_function_eV": 4.99, "dipole_e_Å": -0.18, "other_bonds_since_the_reactants": "Nb49–W65, Nb49–C66, Nb49–C68, Nb51–C70, Nb51–O71, Nb52–C70, Nb53–C68, Nb53–O69 and 17 more formed"}, {"state": "the path's end", "is": "a minimum", "energy_eV": -6.99, "lengths_Å": {"W65–C68": 3.86, "C68–Nb52": 2.09}, "stiff_vibrations_per_cm": [2006, 2051], "bonded_neighbours_Å": {"Nb52": "C68 2.09, C70 2.18, 9 Nb at 2.69 to 3.41, W65 2.88", "W65": "C76 2.01, C74 2.04, C72 2.05, C70 2.08, C66 2.29, Nb64 2.81, Nb52 2.88, Nb63 3.03", "C68": "O69 1.42, Nb52 2.09, Nb53 2.18, Nb49 2.24, Nb56 2.37, Nb37 2.59"}, "bader_charges_e": {"Nb52": 0.76, "W65": 1.42, "C68": -0.77, "sum over the atoms from the gas": -6.06}, "work_function_eV": 4.93, "dipole_e_Å": -0.14, "other_bonds_since_the_reactants": "Nb37–C68, Nb49–C66, Nb49–C68, Nb51–C70, Nb51–O71, Nb52–W65, Nb52–C70, Nb53–C68 and 18 more formed, and Nb52–Nb53 parted"}]}, "structures": {"about": "Positions in Å of the reacting groups and the atoms that hold them, with the vacuum along +z. The slab is periodic in its plane, so two bonded atoms may be printed a cell apart. The minima and saddles are r²SCAN+rVV10's.", "the path's start": "Nb37 5.75 4.01 10.67; Nb49 3.63 5.18 13.26; Nb51 5.88 -0.15 12.96; Nb52 4.85 2.46 12.95; Nb53 6.62 5.33 12.96; Nb56 7.76 2.65 12.98; Nb59 0.00 0.00 13.01; Nb60 -0.90 2.73 13.12; Nb61 0.75 5.59 12.95; Nb62 3.77 -2.51 13.04; Nb63 2.79 0.14 12.99; Nb64 1.81 2.80 12.66; W65 3.10 2.41 15.09; C66 1.98 4.18 14.37; O67 0.59 4.07 14.34; C68 5.09 4.18 14.32; O69 6.30 3.60 14.37; C70 4.39 0.88 14.36; O71 4.38 -0.52 14.45; C72 3.13 3.65 16.71; O73 3.13 4.33 17.63; C74 1.41 1.33 14.34; O75 0.08 1.34 14.65; C76 2.74 0.98 16.45; O77 2.50 0.16 17.20", "the saddle": "Nb37 5.75 4.00 10.67; Nb49 3.76 5.05 13.25; Nb51 5.87 -0.15 12.97; Nb52 4.76 2.34 12.90; Nb53 6.77 5.52 12.93; Nb56 7.65 2.72 13.07; Nb59 -0.06 -0.01 12.99; Nb60 -0.94 2.74 13.13; Nb61 0.83 5.56 12.97; Nb62 3.82 -2.52 13.05; Nb63 2.71 0.04 12.99; Nb64 1.79 2.74 12.69; W65 2.97 2.16 15.15; C66 2.11 4.10 14.34; O67 0.70 4.03 14.35; C68 5.50 4.07 14.05; O69 6.72 4.01 14.57; C70 4.31 0.77 14.36; O71 4.35 -0.66 14.39; C72 2.81 3.31 16.83; O73 2.72 3.94 17.79; C74 1.29 1.27 14.35; O75 -0.05 1.30 14.64; C76 2.62 0.69 16.47; O77 2.35 -0.14 17.21", "the path's end": "Nb37 5.76 4.02 10.84; Nb49 3.76 5.10 13.14; Nb51 5.84 -0.17 12.99; Nb52 4.65 2.24 12.94; Nb53 6.86 5.77 12.96; Nb56 7.63 2.72 12.98; Nb59 -0.09 -0.03 12.97; Nb60 -0.91 2.71 13.13; Nb61 0.89 5.50 12.98; Nb62 3.88 -2.57 13.07; Nb63 2.67 -0.04 13.01; Nb64 1.78 2.70 12.72; W65 2.89 2.03 15.21; C66 2.21 4.03 14.33; O67 0.77 4.01 14.38; C68 5.69 4.00 13.43; O69 6.81 4.16 14.29; C70 4.26 0.69 14.43; O71 4.30 -0.74 14.40; C72 2.69 3.15 16.91; O73 2.60 3.76 17.88; C74 1.22 1.22 14.35; O75 -0.12 1.26 14.65; C76 2.52 0.52 16.49; O77 2.24 -0.33 17.20"}, "notes_on_the_results": {"doubts": ["At the path's start W65–C68 parted already. No saddle was located for that, and one may lie higher.", "Another proposed path, which might be lower, came to nothing in DFT. The path has a hump, at which no saddle was found.", "At the saddle none of the step's own bonds is clearly forming or breaking: each is either well beyond a bond's length or little changed by the unstable mode, in which C68 moves most. So it's either a very loose saddle or that of another motion on the way, such as a group's turning. Values that rest on it are this path's, and a better path may lie lower."]}, "run_times": ["search for the step's paths with the learned potential PET-MAD and D3(BJ), 2 runs (77 atoms): 1,939 to 6,707 s each on 16 vCPUs (AMD EPYC).", "first guesses at the step's saddles with the learned potential PET-MAD and D3(BJ), 2 runs (77 atoms): 236 to 287 s each on 16 vCPUs (AMD EPYC, Intel Xeon).", "searches for saddles and their ends with a learned potential, and not DFT, 6 runs (77 atoms): 18 to 893 s each on one shared H100.", "turning groups about their bonds, with no energies, 2 runs: 2 s each on 4 vCPUs (AMD EPYC, Intel Xeon).", "relaxations with a learned potential, and not DFT, 3 runs (77 atoms): 33 to 45 s each on one shared H100.", "checks of the proposed structures with the learned potential PET-MAD and D3(BJ), 3 runs (77 atoms): 16 to 125 s each on 8 vCPUs (AMD EPYC, Intel Xeon).", "r²SCAN+rVV10 relaxation in our DFT code, with the learned potential PET-MAD choosing the steps, 13 runs (64 to 77 atoms): 122 to 1,278 s each on 16 vCPUs (AMD EPYC, Intel Xeon).", "r²SCAN+rVV10 single point in our DFT code, with a search for lower electronic states, 19 runs (64 to 77 atoms): 927 to 2,003 s each on 16 vCPUs (AMD EPYC, AMD EPYC 9755, Intel Xeon, Intel Xeon 6975P-C).", "r²SCAN+rVV10 relaxation of a molecule in our DFT code, with the learned potential PET-MAD choosing the steps, 2 runs (13 atoms): 105 to 215 s each on 8 vCPUs (AMD EPYC).", "r²SCAN+rVV10 single point of a molecule in our DFT code, with a search for lower electronic states (13 atoms): 50 s on 8 vCPUs (AMD EPYC).", "r²SCAN+rVV10 search for saddles and their ends in our DFT code, with the learned potential PET-MAD choosing the steps, 2 runs (77 atoms): 13,958 to 17,728 s each on 16 vCPUs (AMD EPYC, Intel Xeon).", "search for the lowest product with the learned potential PET-MAD and D3(BJ) (77 atoms): 338 s on 16 vCPUs (AMD EPYC).", "rev-vdW-DF2 single point in our DFT code, with a search for lower electronic states, 2 runs (64 to 77 atoms): 463 to 688 s each on 16 vCPUs (Intel Xeon).", "RPBE single point in our DFT code, with a search for lower electronic states, 2 runs (64 to 77 atoms): 802 to 939 s each on 16 vCPUs (AMD EPYC 9755, Intel Xeon).", "rev-vdW-DF2 single point of a molecule in our DFT code, with a search for lower electronic states (13 atoms): 41 s on 8 vCPUs (AMD EPYC).", "RPBE single point of a molecule in our DFT code, with a search for lower electronic states (13 atoms): 24 s on 8 vCPUs (AMD EPYC).", "rev-vdW-DF2 single points on 3 structures in our DFT code, with a search for lower electronic states, 2 runs (77 atoms): 1,619 to 2,305 s each on 16 vCPUs (AMD EPYC 9755, Intel Xeon).", "RPBE single points on 3 structures in our DFT code, with a search for lower electronic states, 2 runs (77 atoms): 1,047 to 2,130 s each on 16 vCPUs (AMD EPYC, AMD EPYC 9755).", "r²SCAN+rVV10 force constants by finite differences in our DFT code, 7 runs (64 to 77 atoms): 730 to 6,851 s each on 16 vCPUs (AMD EPYC, AMD EPYC 9755, Intel Xeon).", "r²SCAN+rVV10 force constants by finite differences in our DFT code (13 atoms): 570 s on 8 vCPUs (AMD EPYC)."]}